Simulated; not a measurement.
{"formula": "HfS2", "space_group": "R-3m", "property": "lattice thermal conductivity", "of": {"temperature_K": 300}, "method": {"name": "the phonons' Boltzmann equation with three-phonon, four-phonon and isotope scattering, and wave-like tunnelling between branches, on forces from r²SCAN+rVV10", "program": "The DFT code, phono3py 4.13 and FourPhonon 1.3, with our own scripts for the force constants", "known_error": "In our test of r²SCAN+rVV10 near 300 K on 14 crystals of layers or chains, and none of molecules, it was typically a factor of 1.4 from the measured value, and mostly too high."}, "notes": ["The conductivity is a mean over directions, for the perfect lattice as it is at 0 K, whether or not that survives to this temperature.", "The force constants were fitted to the forces in 96 randomly displaced supercells, with Born charges found by perturbation theory with r²SCAN.", "Across weak bonds the value is the least sure: in three layered crystals, other random supercells moved it by 11 to 24%, and the ratio of the best direction to the worst by up to 37%.", "The strongest bonds set the cubic forces' share, which says little of a loosely held atom.", "The carriers' medians are weighted by the heat that each mode carries, and that of the free path needn't be the product of the other two. These medians follow whichever modes still carry the heat, so more scattering can raise them.", "The carriers' speed along a direction is only its part that way, and the figures that name no direction are of the mean.", "Branches are counted from the lowest at each wavevector.", "The phonons' mesh has 6,615 wavevectors, and a listed mode's share of the heat is that of all its equivalent wavevectors together. The modes nearest Γ also stand for the longer waves that the mesh misses, so their shares, and those of the lowest frequencies, depend on the mesh.", "Tunnelling between branches is in the conductivity, and is left out of the shares of the heat and of the medians. Tunnelling isn't calculated again for any figure in grains, with one isotope or without four-phonon scattering.", "The grains' walls are taken to scatter every phonon.", "Wavevectors q are in the reciprocal axes of the conventional cell.", "The values leave out spin–orbit coupling.", "The remaining notes are on the crystal's structure and ground state.", "The gap in r²SCAN+rVV10 is typically 20 to 30% too narrow, by our tests."], "caution": "The crystal's structure or ground state is in some doubt; see the notes after the results.", "structure": {"cell": {"a": 3.633, "c": 18.021}, "sites": [["Hf", "3a", 0, 0, 0], ["S", "6c", 0, 0, 0.2536]], "relaxed_in": "r²SCAN+rVV10", "starting_structure": "a calculated one from the Alexandria database"}, "values": {"conductivity_W_per_m_K": 13, "conductivity_by_axis_W_per_m_K": {"a": 18, "b": 18, "c": 2.4}, "isotopically_pure_conductivity_W_per_m_K": 13, "conductivity_in_100_nm_grains_W_per_m_K": 6.3, "lattice_thermal_diffusivity_mm2_per_s": 7.9, "isochoric_heat_capacity_MJ_per_m3_K": 1.63, "heat_carriers": {"median_free_path_nm": 79, "median_speed_km_per_s": 3.1, "median_lifetime_ps": 25, "percent_of_heat_capacity_that_carries_half_the_heat": 1.6}, "heat_carriers_along_the_best_direction": {"median_speed_km_per_s": 2.5, "median_lifetime_ps": 22, "percent_of_heat_capacity_that_carries_half_the_heat": 0.86}, "heat_carriers_along_the_worst_direction": {"median_speed_km_per_s": 1.4, "median_lifetime_ps": 51, "percent_of_heat_capacity_that_carries_half_the_heat": 0.26}, "frequency_below_which_heat_is_carried_cm-1": {"50%": 44, "90%": 119}, "percent_of_heat_by_frequency_cm-1": {"0 to 20": 13, "20 to 40": 32, "40 to 60": 13, "60 to 80": 9, "80 to 100": 14, "100 to 120": 10, "120 to 140": 5, "over 140": 5}, "percent_of_heat_by_branch": {"1": 14, "2": 29, "3": 53, "4": 1, "5": 1, "6": 0, "7 to 9": 1}, "modes_that_carry_the_most_heat": [{"branch": 3, "at": "q = (1/21, 0, 0)", "equivalent_wavevectors": 6, "frequency_cm-1": 26, "speed_km_per_s": 5.0, "lifetime_ps": 220, "percent_of_heat": 5.1}, {"branch": 3, "at": "q = (0, 1/21, 1/5)", "equivalent_wavevectors": 6, "frequency_cm-1": 26, "speed_km_per_s": 4.9, "lifetime_ps": 190, "percent_of_heat": 3.5}, {"branch": 3, "at": "q = (1/21, 0, 1/5)", "equivalent_wavevectors": 6, "frequency_cm-1": 26, "speed_km_per_s": 4.9, "lifetime_ps": 190, "percent_of_heat": 3.4}, {"branch": 2, "at": "q = (1/21, 0, 0)", "equivalent_wavevectors": 6, "frequency_cm-1": 16, "speed_km_per_s": 3.1, "lifetime_ps": 330, "percent_of_heat": 2.9}, {"branch": 2, "at": "q = (1/21, 0, 1/5)", "equivalent_wavevectors": 6, "frequency_cm-1": 17, "speed_km_per_s": 3.0, "lifetime_ps": 280, "percent_of_heat": 1.9}, {"branch": 2, "at": "q = (0, 1/21, 1/5)", "equivalent_wavevectors": 6, "frequency_cm-1": 16, "speed_km_per_s": 3.0, "lifetime_ps": 280, "percent_of_heat": 1.9}, {"branch": 3, "at": "q = (1/21, 0, 2/5)", "equivalent_wavevectors": 6, "frequency_cm-1": 26, "speed_km_per_s": 4.6, "lifetime_ps": 140, "percent_of_heat": 1.7}, {"branch": 3, "at": "q = (0, 1/21, 2/5)", "equivalent_wavevectors": 6, "frequency_cm-1": 27, "speed_km_per_s": 4.7, "lifetime_ps": 120, "percent_of_heat": 1.6}], "heat_capacity_weighted_anharmonic_linewidth_percent_of_frequency": 3.2, "cubic_forces_at_classical_thermal_displacements_percent_of_harmonic": 17, "four_phonon_percent_of_heat_carrying_phonons_scattering": 7, "tunnelling_percent_of_conductivity": 1}, "ground_state": {"method": "r²SCAN+rVV10", "program": "dft", "energy_above_hull_meV_per_atom": 7, "magnetic_order": "none"}, "notes_on_the_results": {"notes": ["The conductivity would be 10% higher without four-phonon scattering, and 9% lower in the relaxation-time approximation.", "Our own correction for the longest sound waves, which phono3py's mesh samples poorly, gives 8% of the conductivity.", "A separate calculation of its harmonic spectrum, by frozen waves, found no imaginary mode at its own wavevectors.", "The remaining notes are on the crystal's structure and ground state.", "The crystal lies 7 meV per atom above another structure of this formula, in space group P-3m1."]}, "run_times": {"this_property": ["Drawing of randomly displaced supercells: 1 s on 4 vCPUs (AMD EPYC).", "r²SCAN+rVV10 single point, 48 runs: from 7 s (30 atoms, 12 k-points) to 24 s (30 atoms, 32 k-points) on 16 vCPUs (AMD EPYC), summing to 9.0 min.", "r²SCAN+rVV10 single point, 52 runs: from 10 s (21 atoms, 12 k-points) to 28 s (30 atoms, 2×2×2 k-mesh) on 4 vCPUs, summing to 14 min.", "r²SCAN DFPT permittivity and Born charges with their ground state (3 atoms, 242 k-points, further k-points of its own for the field's response): 16 s on 4 vCPUs (AMD EPYC).", "phono3py and FourPhonon, phonon Boltzmann transport with three-phonon scattering and randomly sampled four-phonon processes, after a fit of force constants to given forces (3 atoms, 6,615 three-phonon q-points): 7.3 min on 16 vCPUs (AMD EPYC).", "Together these used 5.3 vCPU-hours."]}}